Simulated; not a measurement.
{"formula": "Ag7SiF12", "space_group": "R-3", "property": "Bader charges", "method": {"name": "r²SCAN, with Bader's analysis of the density", "program": "our DFT code", "known_error": "In our tests on over 100 crystals, our DFT code's and VASP's mean charges of an element differed by 0.01 e in the median, and by about 0.3 e at most, in perchlorates, where our DFT code's match a calculation with all the electrons."}, "notes": ["Sites are numbered by element in the order of the structure's list, and are given only where an element's atoms differ by 0.05 e or more.", "A Bader charge is not an oxidation state: in a salt it's usually smaller, and in an alloy it also counts how the atoms share the space.", "Our own script averages the atoms' charges, and gives any maximum of the density on a bond between two like atoms of a non-metal or metalloid to those atoms.", "Electrons between the atoms, as in an electride, count as an atom's unless the density has a maximum there.", "The remaining notes are on the crystal's structure and ground state.", "Without a U, r²SCAN can turn an insulating oxide or halide with moments into a metal.", "r²SCAN can give a metal moments that are too large, or that the real one lacks, and can choose the wrong order."], "caution": "The crystal's structure or ground state is in some doubt; see the notes after the results.", "structure": {"cell": {"a": 12.475, "c": 6.453}, "sites": [["Ag", "3a", 0, 0, 0], ["Ag", "18f", -0.0059, 0.4235, 0.1749], ["Si", "3b", 0, 0, 0.5], ["F", "18f", 0.0149, 0.1169, 0.6545], ["F", "18f", 0.0611, 0.4373, 0.7884]], "relaxed_in": "r²SCAN", "starting_structure": "a calculated one from the Alexandria database"}, "values": {"mean_charges_e": {"Ag": 0.84, "Si": 3.41, "F": -0.77}, "charges_of_unlike_sites_e": {"F1": -0.85, "F2": -0.7}, "mean_basin_volumes_Å3": {"Ag": 18.3, "Si": 2.3, "F": 13.3}}, "ground_state": {"method": "r²SCAN", "program": "our DFT code", "energy_above_hull_meV_per_atom": 69, "magnetic_order": "ferromagnetic", "kind_of_order_is_decided_in_this_method": false}, "notes_on_the_results": {"notes": ["The remaining notes are on the crystal's structure and ground state.", "The magnetic order is undecided, since the lowest states are too close to rank with confidence.", "The ground state's Fermi level lies about 0.3 eV below a gap of about 1.0 eV, with 1 hole between them for every 20 atoms."]}, "run_times": {"this_property": ["Our DFT code, r²SCAN single point with Bader charges (20 atoms, 320 k-points, spin-polarised): 53 s on 16 vCPUs (AMD EPYC)."]}}